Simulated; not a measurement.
{"formula": "In2O3", "space_group": "Pnma", "property": "electric field gradients and quadrupole couplings", "method": {"name": "r²SCAN", "program": "dft", "known_error": "In our tests on 74 crystals, 83 quadrupole couplings of various elements lay typically 10% from the measured ones, and within 25% four times in five, though small ones can be far off."}, "notes": ["The gradients are for atoms at rest. Vzz is the tensor's principal value of largest size. A coupling is the size of eQVzz/h, for the isotope's tabulated quadrupole moment Q (Stone, IAEA, INDC(NDS)-0833, 2021). A site's number counts its element's sites in the structure's order.", "Spin–orbit coupling is left out, which can move the gradients at and beside In. In our tests it moved some heavy elements' by next to nothing, and Bi's in Bi₂Se₃ by over half.", "The remaining notes are on the crystal's structure and ground state.", "The gap of an oxide of Zn, Cd, In or tetravalent Sn in r²SCAN is often half the real one."], "caution": "Some of these results are doubtful; see the notes after them.", "structure": {"cell": {"a": 5.733, "b": 3.162, "c": 13.083}, "sites": [["In", "4c", 0.2022, 0.25, 0.1863], ["In", "4c", 0.2607, 0.25, 0.9465], ["O", "4c", 0.0181, 0.25, 0.4078], ["O", "4c", 0.1505, 0.25, 0.7766], ["O", "4c", 0.3802, 0.25, 0.5669]], "relaxed_in": "r²SCAN", "starting_structure": "a calculated one from the Open Quantum Materials Database"}, "values": {"sites": {"In1": {"Vzz_1e21_V_per_m2": 9.97, "asymmetry": 0.47, "Vzz_axis": "at 79° to its shortest bond (to O)", "isotope": "115In", "quadrupole_coupling_size_MHz": 186, "highest_NQR_line_MHz": 30.5}, "In2": {"Vzz_1e21_V_per_m2": 8.89, "asymmetry": 0.59, "Vzz_axis": "towards a neighbouring O", "isotope": "115In", "quadrupole_coupling_size_MHz": 166, "highest_NQR_line_MHz": 26.9}, "O1": {"Vzz_1e21_V_per_m2": 4.43, "asymmetry": 0.79, "isotope": "17O", "quadrupole_coupling_size_MHz": 2.74, "highest_NQR_line_MHz": 0.752}, "O2": {"Vzz_1e21_V_per_m2": -5.48, "asymmetry": 0.64, "isotope": "17O", "quadrupole_coupling_size_MHz": 3.39, "highest_NQR_line_MHz": 0.953}, "O3": {"Vzz_1e21_V_per_m2": 2.18, "asymmetry": 0.81, "isotope": "17O", "quadrupole_coupling_size_MHz": 1.35, "highest_NQR_line_MHz": 0.369}}}, "ground_state": {"method": "r²SCAN", "program": "dft", "energy_above_hull_meV_per_atom": 223, "magnetic_order": "none"}, "notes_on_the_results": {"notes": ["By Löwdin's projections, In1's p orbital along the axis of Vzz holds 0.37 electrons, and the two across it 0.40 each on average; In2's p orbital along the axis of Vzz holds 0.39 electrons, and the two across it 0.40 each on average. These counts move charge from anions to cations, so they compare only between sites with like neighbours, and to about 0.03 electron. In our tests an imbalance of under 0.2 electron followed the gradient poorly.", "Where the asymmetry is near 1, Vzz's sign and axis say little.", "The remaining notes are on the crystal's structure and ground state.", "The crystal lies 223 meV per atom above another structure of this formula, a measured one (COD 2310009) in space group Ia-3."]}, "run_times": {"this_property": ["r²SCAN single point with electric field gradients (20 atoms, 160 k-points): 21 s on 4 vCPUs (AMD EPYC).", "r²SCAN single point (20 atoms, 160 k-points): 23 s on 4 vCPUs (AMD EPYC).", "Together these used 2.9 vCPU-minutes."]}}